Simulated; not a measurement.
{"formula": "RbScCr2O8", "space_group": "C2/m", "property": "electronic permittivity and Born charges", "method": {"name": "HSE06 perturbation theory, with the ions held, on the structure from r²SCAN", "program": "dft", "known_error": "In our tests of HSE06 on 19 crystals without moments, the electronic permittivity was typically 2% from the measured one, and at worst 35% too low."}, "notes": ["The indices and the reflectance, at normal incidence, hold well below the gap and above the vibrations, and the polarisability is by Clausius and Mossotti's relation. A single permittivity is a mean over directions, and the single index and the reflectance follow from the mean electronic permittivity. The principal indices are listed lowest first, and the birefringence is their spread.", "Tensors have x along a and y in the plane of a and b, and a Born tensor is that of the atom at its site's listed position, with a row for each direction of the field. An element's sites are numbered in the structure's order.", "The structure's stability wasn't tested in HSE06.", "The remaining notes are on the crystal's structure and ground state.", "In a chromate or an alkali metal's vanadate, the gap in r²SCAN can be too wide, as four were by 15 to 23% in our tests."], "values": {"electronic_permittivity": 3.03, "refractive_index": 1.74, "principal_refractive_indices": [1.674, 1.743, 1.799], "birefringence": 0.125, "reflectance_below_the_gap": 0.073, "electronic_polarisability_Å3_per_formula_unit": 19.7, "electronic_permittivity_tensor": [[3.03, 0, 0.02], [0, 3.24, 0], [0.02, 0, 2.81]], "born_charges_e": [{"site": "Rb", "mean": 1.32, "tensor": [[1.12, 0, 0.18], [0, 1.3, 0], [-0.07, 0, 1.54]]}, {"site": "Sc", "mean": 5.01, "tensor": [[5.41, 0, -1.3], [0, 5.88, 0], [0.9, 0, 3.74]]}, {"site": "Cr", "mean": 3.6, "tensor": [[3.66, 0, 0.5], [0, 3.97, 0], [-0.13, 0, 3.15]]}, {"site": "O1", "mean": -1.81, "tensor": [[-3.34, 0, -1.61], [0, -0.67, 0], [-1.49, 0, -1.42]]}, {"site": "O2", "mean": -1.14, "tensor": [[-0.68, 0, 0.49], [0, -0.46, 0], [0.71, 0, -2.28]]}, {"site": "O3", "mean": -1.9, "tensor": [[-1.45, -1.42, 0.59], [-1.38, -3.22, 0.95], [0.24, 0.62, -1.04]]}]}, "structure": {"cell": {"a": 9.052, "b": 5.607, "c": 8.099, "beta": 94.37}, "sites": [["Rb", "2a", 0, 0, 0], ["Sc", "2c", 0, 0, 0.5], ["Cr", "4i", 0.3697, 0, 0.7087], ["O", "4i", 0.225, 0, 0.5742], ["O", "4i", 0.3201, 0, 0.8938], ["O", "8j", 0.0299, 0.2576, 0.3187]], "relaxed_in": "r²SCAN", "starting_structure": "a calculated one from the Materials Cloud three-dimensional crystals database, as copied in the data set Massive Atomic Diversity"}, "ground_state": {"method": "r²SCAN", "program": "dft", "energy_above_hull_meV_per_atom": 0, "magnetic_order": "none"}, "run_times": {"this_property": ["HSE06 single point (12 atoms, 24 k-points): 11 s on 16 vCPUs (AMD EPYC).", "HSE06 DFPT permittivity and Born charges with their ground state (12 atoms, 24 k-points, further k-points of its own for the field's response): 51 s on 16 vCPUs (AMD EPYC).", "Together these used 17 vCPU-minutes."]}}